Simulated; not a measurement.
{"material": "amorphous SiO₂/largely crystalline HfO₂ with an oxide layer of 75% Al and 25% Sn", "family": "dipole layers between amorphous silica and largely crystalline hafnia", "design": {"dopant": "Sn", "codopant": "Al", "share": 75}, "added_cations_1e14_per_cm2": {"Al": 5.44, "Sn": 1.81}, "method": "Learned potentials made this structure. NEP89 quenched the two films, and PET-MAD relaxed them, and then, with every mass set to 25 u, melted the middle of the stack at 5000 K, held it at 3200 K for 4.5 ps, cooled it to 1400 K in 9 ps and then to 100 K, and relaxed it. r²SCAN at 500 eV (PAW, Γ point, dipole correction) then relaxed it for up to 12 steps, towards 0.12 eV/Å. Atoms tagged 0 stayed where the potentials put them, and those tagged 2 moved as one body. The undoped stacks' and crystalline oxides' values were calculated beforehand in the DFT code, with the same PAW files. A threshold shift is the vacuum step of a blank, which is the same stack with a layer of HfO₂, less this stack's.", "check_against_measurements": "This method missed its check: for six elements, differences between mean shifts were 0.32 V off, where 0.25 was allowed and predicting no change gives 0.44. That supports a large change's direction, and not its size. The other quantities are unchecked. Measured with Al alone, in other stacks: +40 mV for each 10¹⁴/cm² (Suarez-Segovia et al., IEEE Electron Device Letters), and +0.12 V for 0.56 nm of its oxide (Zheng et al., IEEE Transactions on Electron Devices, 2022). No measured shift was compared for Sn.", "limits": "There is no silicon channel, gate metal or fixed charge, and the layer was put at the interface by hand. The potentials have no explicit long-range electrostatics. PET-MAD's energies favour large dipoles more than r²SCAN's do, so it probably exaggerates differences between layers. The slab's free faces can set its gap. The melt's height is fixed by an assumed volume for each oxide, which the added thickness mostly repeats.", "note": "This is one small glass. Its step scatters from glass to glass by 0.6 to 1.2 V, depending on the layer, so only the mean of many is a prediction. A state's shares are as the DFT code divides it among the atoms, and another division would give other shares.", "zero_of_the_shifts": "The blank only adds HfO₂ to HfO₂, which should shift nothing, yet its vacuum step lies 0.26 ± 0.05 V from that of the stack with no layer, for an unknown cause. So the zero of these shifts is unsure by about that much, and those from the blank were mostly more negative than the measured ones. This layer's mean shift is negative from the blank and positive from the stack with no layer, so the calculation doesn't show which way it moves a threshold.", "threshold_shift_of_all_cells_V": {"mean": -0.05, "standard_error": 0.076, "cells": 117, "mean_from_the_stack_with_no_layer": 0.253}, "r2SCAN": {"vacuum_step_hafnia_less_silica_eV": -1.2, "slab_gap_eV": 3.427, "highest_filled_state_shares": {"Si": 0.0, "O": 0.94, "Hf": 0.0, "Al": 0.06, "Sn": 0.0}, "lowest_empty_state_shares": {"Si": 0.03, "O": 0.55, "Hf": 0.08, "Al": 0.03, "Sn": 0.3}, "threshold_shift_V": -0.219, "largest_force_left_eV_per_angstrom": 0.104, "dopants": {"Al": {"effective_coordination_number": 4.03, "oxygen_bond_angstrom": 1.789, "share_of_its_oxygens_on_Si": 0.33, "share_of_its_oxygens_on_Hf": 0.39}, "Sn": {"effective_coordination_number": 4.78, "oxygen_bond_angstrom": 1.997, "share_of_its_oxygens_on_Si": 0.3, "share_of_its_oxygens_on_Hf": 0.6}}, "Si_O_Si_bridges": 43, "oxygens_on_one_Si": 10, "O_O_bonds": 0}, "structure_from_the_learned_potentials": {"cell_angstrom": [10.5, 10.5, 29.0], "elements": "Si O O Si Si Si Si O O Si Si O Si O O O O O O Si O O Si O O O O Si O Si O Si O O O O O O Si O O O Si O Si O Si Si O Si O Si Si O O Si O O O O O O O Si O Si O O O O O O O O O Hf Hf Hf O O O Hf O Hf O Hf O Hf Hf Hf O O O Hf O O Hf Hf O O Hf Hf O O O Hf O O Hf O O Hf O O O O O Hf Hf O O Hf O O Hf O O Hf Hf O O O O O O O O O O O Hf O O O Al O O Al Sn Al O O Al O O Sn O O O Al O O Al O O", "tags": "000110000011010101110110011001011111011101001111100011011110010010101010121212222212222122112112112121211122111211212122112212222111211211211122111111111111111111111", "positions_angstrom": [[0.76, 0.581, 6.052], [4.452, 4.374, 8.218], [8.65, 3.185, 6.941], [2.275, 3.496, 11.811], [10.219, 4.705, 10.618], [4.683, 7.5, 6.751], [5.706, 1.906, 6.144], [0.191, 9.733, 6.759], [2.17, 0.05, 5.4], [8.631, 1.666, 6.352], [6.243, 6.932, 10.753], [7.179, 6.882, 9.423], [9.533, 9.768, 7.901], [0.621, 9.897, 14.314], [4.379, 6.017, 6.139], [0.826, 3.585, 11.116], [1.183, 1.844, 6.977], [1.717, 0.141, 10.852], [9.122, 4.668, 11.789], [8.334, 0.809, 12.512], [5.341, 3.475, 5.88], [5.695, 10.188, 9.534], [8.688, 3.826, 13.081], [3.704, 10.429, 7.654], [3.813, 7.754, 8.107], [8.61, 0.228, 13.991], [6.782, 5.952, 11.853], [9.352, 4.511, 7.545], [2.787, 3.875, 6.241], [3.145, 5.81, 13.532], [4.206, 8.718, 5.761], [1.64, 9.525, 15.486], [10.238, 9.829, 9.351], [5.46, 4.824, 16.095], [9.641, 0.416, 11.629], [0.456, 4.902, 16.278], [7.197, 1.58, 5.602], [6.133, 8.42, 11.4], [3.203, 4.366, 9.258], [4.571, 5.273, 13.108], [8.646, 0.603, 7.594], [3.422, 4.086, 10.834], [1.56, 3.396, 7.189], [2.054, 3.38, 8.734], [3.411, 7.096, 9.488], [2.154, 4.37, 13.259], [1.32, 7.348, 11.388], [3.138, 0.806, 11.176], [2.403, 7.997, 10.352], [7.62, 7.162, 7.9], [9.89, 1.242, 5.359], [4.726, 0.668, 8.685], [5.785, 9.954, 11.156], [2.753, 2.014, 12.214], [8.622, 8.436, 7.897], [0.232, 10.011, 10.874], [0.423, 6.166, 10.733], [3.8, 1.414, 9.803], [8.71, 8.918, 15.818], [9.582, 4.357, 9.141], [0.354, 4.46, 6.91], [0.333, 8.595, 11.697], [4.675, 0.869, 5.425], [4.265, 4.461, 6.594], [6.961, 0.316, 11.817], [3.661, 10.243, 6.029], [2.522, 5.81, 9.102], [8.454, 5.859, 7.316], [4.712, 6.604, 10.282], [5.608, 1.663, 7.762], [7.547, 4.458, 14.047], [6.298, 7.531, 7.013], [2.264, 4.797, 19.218], [6.446, 1.528, 23.639], [3.07, 3.056, 15.561], [5.008, 1.527, 22.113], [9.01, 3.36, 16.195], [10.263, 5.022, 22.109], [6.12, 10.276, 21.826], [8.891, 5.021, 23.577], [3.594, 6.782, 21.634], [10.258, 1.526, 22.11], [9.79, 10.28, 17.973], [5.005, 8.528, 22.119], [3.592, 10.28, 21.631], [7.593, 10.275, 23.211], [8.852, 3.267, 21.626], [3.384, 6.619, 19.498], [7.596, 6.774, 23.211], [7.596, 3.272, 23.209], [2.184, 1.973, 18.803], [6.133, 6.891, 14.676], [3.635, 8.532, 23.591], [0.595, 5.342, 18.246], [7.485, 1.636, 19.478], [8.846, 6.777, 21.626], [8.567, 10.323, 19.543], [5.864, 1.422, 18.247], [1.194, 8.527, 23.638], [9.984, 5.106, 19.95], [2.343, 6.777, 23.216], [8.621, 3.359, 19.543], [6.129, 3.275, 21.818], [7.138, 10.239, 17.718], [8.189, 2.4, 12.548], [3.482, 3.16, 19.586], [0.88, 3.274, 21.818], [6.452, 5.023, 23.639], [0.576, 1.397, 17.934], [8.206, 1.666, 16.21], [6.927, 6.867, 18.047], [2.345, 3.274, 23.212], [1.639, 7.222, 18.649], [9.925, 8.541, 19.884], [0.872, 6.776, 21.825], [4.625, 8.218, 19.866], [0.87, 10.278, 21.825], [8.436, 6.892, 19.566], [2.341, 10.278, 23.215], [8.887, 8.526, 23.581], [7.439, 5.044, 19.813], [5.821, 8.607, 18.34], [3.636, 1.527, 23.587], [3.601, 3.273, 21.63], [6.032, 5.062, 18.248], [6.121, 6.777, 21.828], [1.199, 5.024, 23.638], [10.257, 8.527, 22.111], [5.012, 5.024, 22.114], [0.331, 2.182, 16.062], [4.784, 3.259, 17.979], [7.366, 8.659, 19.778], [8.842, 10.277, 21.624], [4.75, 5.004, 19.974], [4.865, 1.681, 19.976], [6.447, 8.526, 23.641], [10.003, 1.512, 19.902], [6.444, 9.803, 14.97], [1.194, 1.53, 23.64], [7.562, 3.776, 17.646], [0.283, 8.482, 17.751], [4.955, 8.256, 16.504], [3.64, 5.025, 23.583], [8.886, 1.521, 23.584], [7.295, 8.194, 14.669], [4.316, 10.36, 11.782], [5.368, 1.635, 16.114], [7.863, 10.498, 15.898], [1.324, 3.611, 15.053], [9.561, 9.186, 14.166], [8.507, 8.016, 13.452], [1.143, 8.058, 16.016], [4.641, 3.271, 16.15], [4.361, 6.296, 17.8], [1.534, 10.272, 16.982], [4.697, 10.186, 15.861], [2.227, 6.822, 12.637], [3.203, 6.248, 15.061], [3.102, 9.832, 14.856], [4.736, 6.538, 15.929], [10.038, 3.356, 18.068], [9.904, 3.621, 14.187], [6.27, 5.586, 13.46], [9.643, 6.789, 17.901], [4.637, 10.356, 17.916]]}, "structure_after_r2SCAN": {"cell_angstrom": [10.5, 10.5, 29.0], "elements": "Si O O Si Si Si Si O O Si Si O Si O O O O O O Si O O Si O O O O Si O Si O Si O O O O O O Si O O O Si O Si O Si Si O Si O Si Si O O Si O O O O O O O Si O Si O O O O O O O O O Hf Hf Hf O O O Hf O Hf O Hf O Hf Hf Hf O O O Hf O O Hf Hf O O Hf Hf O O O Hf O O Hf O O Hf O O O O O Hf Hf O O Hf O O Hf O O Hf Hf O O O O O O O O O O O Hf O O O Al O O Al Sn Al O O Al O O Sn O O O Al O O Al O O", "tags": "000110000011010101110110011001011111011101001111100011011110010010101010121212222212222122112112112121211122111211212122112212222111211211211122111111111111111111111", "positions_angstrom": [[0.76, 0.581, 6.052], [4.452, 4.374, 8.218], [8.65, 3.185, 6.941], [2.208, 3.496, 11.788], [10.182, 4.719, 10.611], [4.683, 7.5, 6.751], [5.706, 1.906, 6.144], [0.191, 9.733, 6.759], [2.17, 0.05, 5.4], [8.631, 1.666, 6.352], [6.188, 6.913, 10.735], [7.152, 6.878, 9.423], [9.533, 9.768, 7.901], [0.405, 9.937, 14.219], [4.379, 6.017, 6.139], [0.753, 3.566, 11.098], [1.183, 1.844, 6.977], [1.646, 0.188, 10.845], [9.06, 4.732, 11.767], [8.215, 0.844, 12.453], [5.341, 3.475, 5.88], [5.655, 10.142, 9.514], [8.56, 3.839, 12.994], [3.704, 10.429, 7.654], [3.813, 7.754, 8.107], [8.41, 0.304, 13.955], [6.67, 5.906, 11.845], [9.352, 4.511, 7.545], [2.787, 3.875, 6.241], [3.002, 5.776, 13.49], [4.206, 8.718, 5.761], [1.38, 9.552, 15.42], [10.212, 9.85, 9.352], [5.159, 4.81, 16.067], [9.546, 0.404, 11.628], [0.182, 4.911, 16.208], [7.197, 1.58, 5.602], [6.061, 8.394, 11.4], [3.19, 4.381, 9.248], [4.439, 5.211, 13.13], [8.646, 0.603, 7.594], [3.353, 4.123, 10.836], [1.56, 3.396, 7.189], [2.054, 3.38, 8.734], [3.369, 7.096, 9.466], [2.007, 4.372, 13.219], [1.27, 7.37, 11.335], [3.088, 0.813, 11.153], [2.349, 8.015, 10.294], [7.62, 7.162, 7.9], [9.89, 1.242, 5.359], [4.726, 0.668, 8.685], [5.704, 9.922, 11.135], [2.724, 2.029, 12.19], [8.622, 8.436, 7.897], [0.172, 10.032, 10.879], [0.386, 6.176, 10.693], [3.793, 1.416, 9.8], [8.512, 8.942, 15.775], [9.582, 4.357, 9.141], [0.354, 4.46, 6.91], [0.285, 8.606, 11.668], [4.675, 0.869, 5.425], [4.265, 4.461, 6.594], [6.849, 0.332, 11.77], [3.661, 10.243, 6.029], [2.492, 5.813, 9.058], [8.454, 5.859, 7.316], [4.656, 6.586, 10.271], [5.608, 1.663, 7.762], [7.414, 4.407, 14.019], [6.298, 7.531, 7.013], [1.873, 4.783, 19.12], [5.956, 1.495, 23.561], [2.809, 3.01, 15.47], [4.518, 1.494, 22.035], [8.715, 3.371, 16.096], [9.773, 4.989, 22.031], [5.63, 10.243, 21.748], [8.401, 4.988, 23.499], [3.104, 6.749, 21.556], [9.768, 1.494, 22.032], [9.423, 10.243, 17.922], [4.515, 8.495, 22.041], [3.102, 10.247, 21.553], [7.103, 10.242, 23.133], [8.362, 3.234, 21.548], [2.966, 6.605, 19.417], [7.106, 6.742, 23.133], [7.106, 3.239, 23.131], [1.772, 1.952, 18.765], [5.996, 6.842, 14.65], [3.145, 8.499, 23.513], [0.199, 5.324, 18.183], [7.059, 1.616, 19.381], [8.356, 6.744, 21.548], [8.152, 10.283, 19.458], [5.433, 1.364, 18.204], [0.704, 8.494, 23.56], [9.552, 5.091, 19.87], [1.853, 6.744, 23.138], [8.227, 3.326, 19.443], [5.639, 3.242, 21.74], [6.767, 10.19, 17.643], [8.07, 2.44, 12.392], [3.079, 3.146, 19.505], [0.39, 3.242, 21.74], [5.962, 4.99, 23.561], [0.189, 1.379, 17.86], [7.995, 1.647, 16.215], [6.58, 6.824, 17.964], [1.855, 3.242, 23.134], [1.234, 7.208, 18.55], [9.472, 8.495, 19.804], [0.382, 6.744, 21.747], [4.179, 8.208, 19.81], [0.38, 10.245, 21.747], [8.043, 6.867, 19.48], [1.851, 10.245, 23.137], [8.397, 8.494, 23.503], [7.017, 4.998, 19.76], [5.397, 8.519, 18.284], [3.146, 1.494, 23.509], [3.111, 3.24, 21.552], [5.667, 5.034, 18.207], [5.631, 6.745, 21.749], [0.709, 4.991, 23.56], [9.767, 8.494, 22.033], [4.522, 4.991, 22.036], [0.072, 2.206, 16.013], [4.422, 3.221, 17.905], [6.924, 8.626, 19.699], [8.352, 10.244, 21.546], [4.318, 4.981, 19.894], [4.41, 1.632, 19.9], [5.957, 8.493, 23.563], [9.552, 1.496, 19.821], [6.246, 9.795, 14.903], [0.704, 1.497, 23.562], [7.253, 3.816, 17.546], [-0.12, 8.45, 17.581], [4.717, 8.242, 16.348], [3.15, 4.993, 23.505], [8.396, 1.489, 23.506], [7.106, 8.189, 14.614], [4.228, 10.316, 11.755], [5.1, 1.61, 16.051], [7.599, 10.49, 15.917], [1.078, 3.624, 15.011], [9.34, 9.257, 14.105], [8.316, 8.072, 13.396], [0.876, 8.07, 15.912], [4.369, 3.243, 16.077], [4.062, 6.39, 17.755], [1.175, 10.289, 16.898], [4.48, 10.159, 15.76], [2.184, 6.824, 12.559], [2.989, 6.241, 15.008], [2.849, 9.873, 14.809], [4.517, 6.525, 15.857], [9.692, 3.354, 17.999], [9.739, 3.58, 14.105], [6.129, 5.544, 13.439], [9.256, 6.759, 17.792], [4.257, 10.281, 17.813]]}, "run_times": ["melt and quench of 2 cells with the learned potential PET-MAD, 64 runs (165 atoms): 2,051 to 6,573 s each on 4 vCPUs (AMD EPYC, Intel Xeon).", "r²SCAN relaxation, 127 runs (165 atoms): 98 to 1,062 s each on 16 vCPUs (AMD EPYC, Intel Xeon).", "HSE06 single point, 3 runs (165 atoms): 389 to 684 s each on 16 vCPUs (AMD EPYC)."]}